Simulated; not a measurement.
{"property": "how strain changes a point defect's energies", "host": "fcc Cu", "formula": "Cu", "defect": "Ir on a site of Cu", "symbol": "Ir_Cu", "method": "Plane-wave PAW DFT, in a supercell of 108 sites with 6×6×6 k-points, Methfessel–Paxton smearing of 0.2 eV and the defect's own symmetry, at 0 K and without vibrations, dispersion or spin–orbit coupling. It started on that site and was rattled and relaxed, and no other site was searched. PBEsol relaxed the atoms to 0.005 eV/Å without strain, and to 0.01 at each strain of the series. r²SCAN and RPBE each moved the atoms again, without strain. Each method has its own lattice and elastic constants, and its cutoff's middle is 390 eV in PBEsol, 570 eV in r²SCAN and 390 eV in RPBE. Each relaxed cell was searched for lower electronic states of that symmetry. A strained one starts from the unstrained structure and magnetic order, so another form may come lower under strain. Dipoles come from the stress less the perfect supercell's, averaged over the defect's own symmetry.", "known_error": "On about 4×4×4 k-points the main method (PBEsol, or RPBE in Fe, Co and Ni) missed 63 measured volumes of solutes and vacancies in elemental metals by just over 25% of their mean size on average, with every clear sign right, which narrowly fails a mark that was set beforehand. It was worst in iron and for both vacancies that were checked, whose contractions came out about twice the measured ones. No compound was checked. The series' departures from straight lines depend on the k-mesh, and are unsure.", "definitions": "Strain and stress are positive in tension. The conventional cell's a lies along x and its b in the plane of x and y, and tensors are listed as xx, yy, zz, yz, xz and xy. The elastic dipole is minus the formation energy's slope in the strain, with the atoms' chemical potentials fixed. The relaxation volume is that energy's slope in the pressure, where 1 Å³ is 6.24 meV/GPa. It's the crystal's change of volume at a fixed number of sites. An atom's listed neighbours are only its nearest, and may leave out bonds that are over about a tenth longer. Under biaxial strain the crystal is a film on the named plane with a free face, and under uniaxial stress a bar along the named direction with free sides, both by linear elasticity.", "notes": [], "host_crystal": {"space_group": "Fm-3m", "a_b_c_Å": {"PBEsol": [3.563, 3.563, 3.563], "r²SCAN": [3.576, 3.576, 3.576], "RPBE": [3.673, 3.673, 3.673]}, "volume_per_atom_Å3": {"PBEsol": 11.31, "r²SCAN": 11.43, "RPBE": 12.39}, "bulk_modulus_GPa": {"PBEsol": 168, "r²SCAN": 162, "RPBE": 124}, "elastic_constants_in_PBEsol_GPa": {"C11": 210, "C12": 148, "C44": 93}}, "structure_in_PBEsol": {"point_group_within_0.04_Å": "m-3m", "in_words": "One Ir has 12 Cu at 2.55 Å, and lies on a site of Cu, which in the perfect crystal has 12 neighbours at a mean 2.52 Å.", "nearest_atoms_Å": ["Ir 0.00 0.00 0.00", "Cu 1.80 1.80 0.00", "Cu 1.80 0.00 1.80", "Cu 1.80 0.00 -1.80", "Cu -1.80 1.80 0.00", "Cu -1.80 -1.80 0.00", "Cu 0.00 -1.80 -1.80", "Cu -1.80 0.00 1.80", "Cu 0.00 1.80 1.80", "Cu 0.00 -1.80 1.80", "Cu 1.80 -1.80 0.00", "Cu -1.80 0.00 -1.80", "Cu 0.00 1.80 -1.80"]}, "Bader_charges_and_volumes_in_PBEsol": "Ir -0.58 e and 16.6 Å³", "elastic_dipole_eV": {"PBEsol": [3.9, 3.9, 3.9, 0.0, 0.0, 0.0], "r²SCAN": [3.9, 3.9, 3.9, 0.0, 0.0, 0.0], "RPBE": [2.3, 2.3, 2.3, 0.0, 0.0, 0.0]}, "relaxation_volume_Å3": {"PBEsol": 3.7, "r²SCAN": 3.8, "RPBE": 3.0}, "slopes_of_the_formation_energy": {"meV_per_%_of_biaxial_strain": {"(1 1 1)": {"PBEsol": -50, "r²SCAN": -50, "RPBE": -30}}, "meV_per_%_of_strain_under_uniaxial_stress": {"[1 0 0]": {"PBEsol": -7, "r²SCAN": -7, "RPBE": -4}}}, "agreement_of_the_methods": "Each of the defect's volumes and slopes has 3 methods. Of the 2 that aren't close to zero, they agree on every sign, and their range is a median 31% of the largest size.", "series_in_PBEsol": {"hydrostatic_pressure": {"volume_change_%": [-1.5, 0.0, 1.5], "pressure_GPa": [2.62, 0.0, -2.42], "defect": {"change_in_formation_energy_meV": [61, 0, -55], "mean_distance_from_Ir_to_its_12_nearest_Cu_Å": [2.54, 2.551, 2.562]}}, "biaxial_strain_on_(1 1 1)": {"strain_%": [-2.0, -1.0, 0.0, 1.0, 2.0], "stress_GPa": [-7.39, -3.45, 0.0, 3.0, 5.59], "volume_change_per_unit_strain": 1.28, "defect": {"change_in_formation_energy_meV": [115, 53, 0, -45, -81], "mean_distance_from_Ir_to_its_12_nearest_Cu_Å": [2.533, 2.542, 2.551, 2.56, 2.569]}}, "uniaxial_stress_along_[1 0 0]": {"strain_%": [-1.0, 0.0, 1.0], "stress_GPa": [-0.84, 0.0, 0.92], "volume_change_per_unit_strain": 0.17, "defect": {"change_in_formation_energy_meV": [6, 0, -7], "mean_distance_from_Ir_to_its_12_nearest_Cu_Å": [2.55, 2.551, 2.552]}}}, "run_times": ["PBEsol relaxation, in the DFT code (108 atoms): 70 s on 16 vCPUs (AMD EPYC).", "PBEsol relaxation and search for lower states of the perfect supercell, in the DFT code (108 atoms): 97 s on 16 vCPUs (AMD EPYC).", "PBEsol relaxation and search for lower states, in the DFT code (108 atoms): 253 s on 16 vCPUs (AMD EPYC).", "PBEsol relaxations and searches for lower states under strain of the perfect supercell, in the DFT code, 3 runs (108 atoms): 188 to 778 s each on 16 vCPUs (AMD EPYC).", "PBEsol relaxations and searches for lower states under strain, in the DFT code, 3 runs (108 atoms): 489 to 1,690 s each on 16 vCPUs (AMD EPYC).", "r²SCAN relaxation and search for lower states of the perfect supercell, in the DFT code (108 atoms): 183 s on 16 vCPUs (AMD EPYC).", "r²SCAN relaxation and search for lower states, in the DFT code (108 atoms): 452 s on 16 vCPUs (AMD EPYC).", "RPBE relaxation and search for lower states of the perfect supercell, in the DFT code (108 atoms): 114 s on 16 vCPUs (AMD EPYC).", "RPBE relaxation and search for lower states, in the DFT code (108 atoms): 305 s on 16 vCPUs (AMD EPYC)."]}